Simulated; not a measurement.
{"formula": "Sr4Zn3", "space_group": "R-3m", "property": "relaxed structure and formation energy", "method": {"name": "r²SCAN", "program": "dft", "known_error": "On alloys and other crystals with few anions or none in our tests, it missed measured formation enthalpies by 0.05 eV per atom and volumes by 1.5% on average. Its competing phases and elements may have used any of our builds. Put on one zero, their energies agreed within 0.13 meV per atom in nine of ten, but about one magnetic run in fifty ended in another state."}, "notes": ["A learned potential took the relaxation's first steps, and DFT finished it. No distortion of lower symmetry was looked for, except any that an order of spins or orbitals brings, so the crystal may be unstable against one.", "The states at the Fermi level are averaged over about 0.1 eV.", "A label such as Sr1 counts that element's sites, in the structure's order."], "structure": {"cell": {"a": 5.519, "c": 26.838}, "sites": [["Sr", "6c", 0, 0, 0.1235], ["Sr", "6c", 0, 0, 0.3737], ["Zn", "3a", 0, 0, 0], ["Zn", "6c", 0, 0, 0.2509]], "relaxed_in": "r²SCAN", "before_relaxation": {"source": "a calculated one from the Alexandria database", "space_group": "R-3m", "cell": {"a": 5.547, "c": 27.14}, "sites": [["Sr", "6c", 0, 0, 0.1237], ["Sr", "6c", 0, 0, 0.3737], ["Zn", "3a", 0, 0, 0], ["Zn", "6c", 0, 0, 0.2505]]}}, "values": {"formation_energy_eV_per_atom": null, "cohesive_energy_eV_per_atom": 1.77, "band_gap_eV": 0.0, "states_at_fermi_level_per_eV_per_atom": 0.62, "unenhanced_sommerfeld_coefficient_mJ_per_K2_per_mol_of_atoms": 1.47, "density_g_per_cm3": 3.85, "volume_Å3_per_atom": 33.72, "magnetic_order": "antiferromagnetic", "kind_of_order_is_decided_in_this_method": null, "net_moment_μB_per_formula_unit": 0.0, "dimensions_of_bonding": 3, "is_polar": false, "nearest_neighbours_Å": {"Sr–Zn": 3.3}, "neighbours": {"Sr1": "5 Zn (1 at 3.31, 3 at 3.37 and 1 at 3.42 Å) and 6 Sr (3 at 3.89 and 3 at 3.94 Å)", "Sr2": "7 Zn (1 at 3.30, 3 at 3.37 and 3 at 3.38 Å) and 6 Sr (3 at 3.85 and 3 at 3.89 Å)", "Zn1": "8 Sr (2 at 3.31 and 6 at 3.37 Å) [cube]", "Zn2": "8 Sr at 3.30 to 3.42 Å"}, "shortest_distances_of_other_pairs_Å": {"Zn–Zn": 3.88}, "energy_above_hull_meV_per_atom": null}, "notes_on_the_results": {"notes": ["Relaxing this order promised next to no gain, so its structure is the one that was relaxed without spin.", "The energy above the hull has no value, since the competing phases weren't searched for spins that no one atom holds, which could lower them too. Nor were the elements, so the formation energy, which such spins could change by much of its size, has no value either.", "The spin density's absolute value adds up to 1.10 μB per formula unit, and the moments within atomic spheres, without their signs, to 0.35. Before it's relaxed, this state lies 1.3 meV per atom below the one without spin, and 1.3 on a finer k-mesh. DFT often gives a metal weak moments that the real one lacks, so this one's may not be real.", "The lowest ferrimagnetic state lies 1.1 meV per atom above this one, with the full k-points and before either is relaxed."]}, "run_times": {"relaxation_and_ground_state": ["The learned potential PET-MAD, first guess at the structure, which DFT may not use (7 atoms): 8 s on 4 vCPUs (AMD EPYC).", "r²SCAN single point, 8 runs (7 atoms): from 5 s (200 k-points, light settings) to 22 s (196 k-points, spin-polarised, light settings) on 4 vCPUs (AMD EPYC), summing to 1.9 min.", "r²SCAN single point, 4 runs (14 atoms, spin-polarised, light settings): from 8 s (98 k-points) to 12 s (100 k-points) on 16 vCPUs (AMD EPYC), summing to 40 s.", "r²SCAN relaxation (7 atoms, 196 k-points, 4 steps): 12 s on 4 vCPUs (AMD EPYC).", "r²SCAN single point, 24 runs: from 5 s (7 atoms, 128 k-points, light settings) to 5.5 min (14 atoms, 196 k-points, spin-polarised) on 4 vCPUs (Intel Xeon), summing to 29 min.", "r²SCAN single point with band energies (14 atoms, 196 k-points, bands at 59 k-points, spin-polarised): 2.8 min on 4 vCPUs (Intel Xeon).", "Together these used 2.4 vCPU-hours."]}}